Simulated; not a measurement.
{"formula": "PtTi3Te6", "space_group": "R-3", "property": "electric field gradients and quadrupole couplings", "method": {"name": "r²SCAN", "program": "dft", "known_error": "These runs use's own PAW data, which differ from the ground state's."}, "notes": ["The gradients are for atoms at rest. Vzz is the tensor's principal value of largest size. A coupling is the size of eQVzz/h, for the isotope's tabulated quadrupole moment Q (Stone, IAEA, INDC(NDS)-0833, 2021). A site's number counts its element's sites in the structure's order.", "Spin–orbit coupling is left out, which can move the gradients at and beside Pt and Te. In our tests it moved some heavy elements' by next to nothing, and Bi's in Bi₂Se₃ by over half.", "We haven't compared a gradient at Pt with measurement, so the known error doesn't cover it."], "caution": "Some of these results are doubtful; see the notes after them.", "values": {"sites": {"Pt": {"Vzz_1e21_V_per_m2": -2.59, "asymmetry": 0.0, "Vzz_axis": "along c"}, "Ti1": {"Vzz_1e21_V_per_m2": -1.2, "asymmetry": 0.0, "isotope": "49Ti", "quadrupole_coupling_size_MHz": 7.17, "highest_NQR_line_MHz": 1.54}, "Ti2": {"Vzz_1e21_V_per_m2": -2.05, "asymmetry": 0.0, "isotope": "49Ti", "quadrupole_coupling_size_MHz": 12.2, "highest_NQR_line_MHz": 2.62}, "Te": {"Vzz_1e21_V_per_m2": 22.7, "asymmetry": 0.13}}}, "structure": {"cell": {"a": 6.683, "c": 19.469}, "sites": [["Pt", "3a", 0, 0, 0], ["Ti", "3b", 0, 0, 0.5], ["Ti", "6c", 0, 0, 0.1633], ["Te", "18f", 0.0015, 0.3432, 0.919]], "relaxed_in": "r²SCAN", "starting_structure": "a guess, made by putting other elements into a known structure and scaling its cell"}, "ground_state": {"method": "r²SCAN", "program": "dft", "energy_above_hull_meV_per_atom": 104, "magnetic_order": "none"}, "notes_on_the_results": {"notes": ["By Löwdin's projections in the DFT code, Pt's d orbitals hold 9.10 electrons, and dxy + dx²−y² − (dxz + dyz)/2 − dz² is +0.05, with z along the axis of Vzz. These counts move charge from anions to cations, so they compare only between sites with like neighbours, and to about 0.03 electron. A positive imbalance makes Vzz more positive, but uneven p orbitals, which aren't counted, often outweigh it.", "The gradient at Pt is what is left of large parts that cancel.", "At Ti1, Ti2 and Te, a coarser mesh of k-points may change the gradient by up to a quarter, or by 0.04 × 10²¹ V/m² where it is small."]}, "run_times": {"this_property": ["r²SCAN single point with electric field gradients (10 atoms, 12×12×12 k-mesh): 52 s on 16 vCPUs (Intel Xeon).", "r²SCAN single point with electric field gradients on a coarser k-mesh as a check (10 atoms, 800 k-points): 1.9 min on 4 vCPUs (Intel Xeon).", "r²SCAN single point (10 atoms, 432 k-points): 13 s on 16 vCPUs (AMD EPYC).", "Together these used 25 vCPU-minutes."]}}